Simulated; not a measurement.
{"formula": "Sr2Ag3", "space_group": "Immm", "property": "Bader charges", "method": {"name": "r²SCAN, with Bader's analysis of the density", "program": "our DFT code", "known_error": "In our tests on over 100 crystals, our DFT code's and VASP's mean charges of an element differed by 0.01 e in the median, and by about 0.3 e at most, in perchlorates, where our DFT code's match a calculation with all the electrons."}, "notes": ["Sites are numbered by element in the order of the structure's list, and are given only where an element's atoms differ by 0.05 e or more.", "A Bader charge is not an oxidation state: in a salt it's usually smaller, and in an alloy it also counts how the atoms share the space.", "Our own script averages the atoms' charges, and gives any maximum of the density on a bond between two like atoms of a non-metal or metalloid to those atoms.", "Electrons between the atoms, as in an electride, count as an atom's unless the density has a maximum there."], "structure": {"cell": {"a": 4.587, "b": 6.38, "c": 9.385}, "sites": [["Sr", "4i", 0, 0, 0.2946], ["Ag", "2b", 0, 0.5, 0.5], ["Ag", "4g", 0, 0.2727, 0]], "relaxed_in": "r²SCAN", "starting_structure": "a calculated one from the Open Quantum Materials Database"}, "values": {"mean_charges_e": {"Sr": 1.31, "Ag": -0.87}, "charges_of_unlike_sites_e": {"Ag1": -0.77, "Ag2": -0.92}, "mean_basin_volumes_Å3": {"Sr": 21.8, "Ag": 31.2}}, "ground_state": {"method": "r²SCAN", "program": "our DFT code", "energy_above_hull_meV_per_atom": 32, "magnetic_order": "none"}, "notes_on_the_results": {"notes": ["The remaining notes are on the crystal's structure and ground state.", "Another structure of this formula, one from Alexandria in space group Cmcm, lies 15 meV per atom below the crystal."]}, "run_times": {"this_property": ["Our DFT code, r²SCAN single point with Bader charges (5 atoms, 768 k-points): 22 s on 4 vCPUs (Intel Xeon)."]}}